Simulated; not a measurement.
{"formula": "Hf2PdCu3Al2", "space_group": "P-4m2", "property": "Bader charges", "method": {"name": "r²SCAN, with Bader's analysis of the density", "program": "our DFT code", "known_error": "In our tests on over 100 crystals, our DFT code's and VASP's mean charges of an element differed by 0.01 e in the median, and by about 0.3 e at most, in perchlorates, where our DFT code's match a calculation with all the electrons."}, "notes": ["Sites are numbered by element in the order of the structure's list, and are given only where an element's atoms differ by 0.05 e or more.", "A Bader charge is not an oxidation state: in a salt it's usually smaller, and in an alloy it also counts how the atoms share the space.", "Our own script averages the atoms' charges, and gives any maximum of the density on a bond between two like atoms of a non-metal or metalloid to those atoms.", "Electrons between the atoms, as in an electride, count as an atom's unless the density has a maximum there.", "The values leave out spin–orbit coupling."], "structure": {"cell": {"a": 4.403, "c": 6.219}, "sites": [["Hf", "2g", 0, 0.5, 0.2573], ["Pd", "1a", 0, 0, 0], ["Cu", "1b", 0.5, 0.5, 0], ["Cu", "1c", 0.5, 0.5, 0.5], ["Cu", "1d", 0, 0, 0.5], ["Al", "2g", 0, 0.5, 0.747]], "relaxed_in": "r²SCAN", "starting_structure": "a calculated one from the Open Quantum Materials Database"}, "values": {"mean_charges_e": {"Hf": 1.56, "Pd": -1.85, "Cu": -1.12, "Al": 1.04}, "charges_of_unlike_sites_e": {"Cu1": -0.96, "Cu2": -1.28, "Cu3": -1.11}, "mean_basin_volumes_Å3": {"Hf": 13.5, "Pd": 22.0, "Cu": 16.9, "Al": 10.5}}, "ground_state": {"method": "r²SCAN", "program": "our DFT code", "energy_above_hull_meV_per_atom": 16, "magnetic_order": "none"}, "run_times": {"this_property": ["Our DFT code, r²SCAN single point with Bader charges (8 atoms, 720 k-points): 51 s on 4 vCPUs (AMD EPYC)."]}}